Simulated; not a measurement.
{"formula": "YFeF6", "space_group": "C2/m", "property": "refractive index and optical absorption", "method": {"name": "r²SCAN+U+rVV10 by independent particles, moved to HSE06's gap, without excitons, local fields, phonons or spin–orbit coupling", "program": "dft", "known_error": "We have no test on magnets, and in our tests on 54 other crystals with direct gaps over 1.2 eV, it missed the refractive index measured below the gap by 3% on average."}, "notes": ["In a magnet one shift for all transitions is crude, and those within an ion's own shell, which colour many such crystals, are missing. Local fields would lower the index and the absorption most for light polarised perpendicular to its layers. In our tests on four layered semiconductors, that index less the one within the layers was 0.2 to 0.6 too high, so a large birefringence may be half the real one, and a small one many times too small or of the wrong sign.", "The onsets share the error of HSE06's gap. In our tests on 44 magnetic insulators of 3d metals, HSE06 missed the measured gap, mostly an edge of absorption, by 0.7 eV on average, and was usually too wide.", "The remaining notes are on the crystal's structure and ground state.", "In our tests on five chlorides and bromides, the gap in r²SCAN with a U was up to 1.5 eV too narrow. We have tested no fluoride, whose gap may be several eV too narrow.", "r²SCAN+U+rVV10 can choose the wrong magnetic order, or give one to a crystal that really has none."], "caution": "The crystal's structure or ground state is in some doubt; see the notes after the results.", "structure": {"cell": {"a": 5.307, "b": 7.851, "c": 5.104, "beta": 101.34}, "sites": [["Y", "2a", 0, 0, 0], ["Fe", "2d", 0, 0.5, 0.5], ["F", "4i", 0.2269, 0, 0.6941], ["F", "8j", 0.195, 0.3395, 0.7552]], "relaxed_in": "r²SCAN+U+rVV10 (U = 2.5 eV on Fe)", "starting_structure": "a calculated one from the Alexandria database"}, "values": {"refractive_index_at_long_wavelengths": 1.54, "electronic_permittivity": 2.38, "refractive_index_at_589_nm": 1.56, "refractive_index_at_589_nm_by_polarisation": {"along b": 1.51, "at 34° from c": 1.56, "at 46° from a": 1.6}, "birefringence_at_long_wavelengths": 0.081, "birefringence_at_589_nm": 0.085, "abbe_number": 53, "onset_of_direct_absorption_at_1_per_μm_eV": 5.63, "onset_above_band_gap_eV": 0.36, "onset_of_direct_absorption_at_10_per_μm_eV": 6.12, "direct_absorption_at_589_nm_per_μm": 0, "efficiency_of_an_ideal_solar_cell_0.5_μm_thick_by_direct_absorption_percent": 0.0}, "ground_state": {"method": "r²SCAN+U+rVV10", "program": "dft", "energy_above_hull_meV_per_atom": 133, "magnetic_order": "antiferromagnetic"}, "notes_on_the_results": {"notes": ["Every transition is moved up by 1.36 eV, which makes the least direct gap 5.33 eV, as in HSE06. The band gap in HSE06 is 5.27 eV, and without phonons nothing is absorbed between the two.", "The transition across r²SCAN+U+rVV10's least direct gap is forbidden or nearly so: its Kane energy 2|p|²/m is under 0.01 eV. No transition at that point up to 3.0 eV higher has a mean Kane energy of 1 eV.", "Some polarisation reaches 1 per μm at 5.42 eV, and each has done so by 5.92 eV. But they don't all reach it at once until 6.08 eV.", "Up to 12 eV, the mean ε₂, smoothed by 0.1 eV, has peaks of 1.6 at 6.7 eV, 0.90 at 7.9 eV, 1.8 at 9.5 eV and 1.7 at 11.3 eV.", "The remaining notes are on the crystal's structure and ground state.", "Another structure of this formula, one from Alexandria in space group Fm-3m, lies 39 meV per atom below the crystal."]}, "run_times": {"this_property": ["HSE06 single point with band energies (16 atoms, 30 k-points, bands at 5 k-points, spin-polarised): 51 s on 16 vCPUs (Intel Xeon).", "r²SCAN+U+rVV10 single point with independent-particle optics (16 atoms, 196 k-points, 98-point k-mesh for the optics, 136 bands, k·p interpolation between the k-points, spin-polarised): 55 s on 16 vCPUs (Intel Xeon).", "r²SCAN+U+rVV10 single point with independent-particle optics (16 atoms, 196 k-points, 1 k-point for the optics, 48 empty bands, spin-polarised): 22 s on 16 vCPUs (Intel Xeon).", "Together these used 34 vCPU-minutes."]}}